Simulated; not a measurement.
{"formula": "ScHfFeRu", "space_group": "P4mm", "property": "magnetic ground state among collinear orders", "method": {"name": "r²SCAN", "program": "dft", "known_error": "On metals of V to Ni other than oxides and halides in our tests, it told rightly whether a magnet has a net moment or is an antiferromagnet in 82 of 96, made strong magnets' net moments 14% too large on average, and gave moments to 13 of 22 that have no magnetic order. Its competing phases and elements may have used any of our builds. Put on one zero, their energies agreed within 0.13 meV per atom in nine of ten, but about one magnetic run in fifty ended in another state."}, "notes": ["The moments are spins alone, and a site's is that within a sphere whose radius is about 0.4 of its atom's shortest bond.", "The values with spin–orbit coupling rest on a further run, with no atom moved and the spins started along c. All the others leave it out.", "r²SCAN puts the magnetic metals Cr, Fe and Co too low in energy beside many of their compounds, so one that has been made can seem unstable, most of all where that element is among its competing phases.", "Plain r²SCAN's moments in the antiferromagnetic metals that we tested were about right where the measured ones are large, but 1 to 2 μB too high where those are about 2 μB or less. Plain r²SCAN also gives moments, small or large, to many metals that have no magnetic order."], "caution": "Some of these results are doubtful; see the notes after them.", "values": {"magnetic_order": "antiferromagnetic", "kind_of_order_is_decided_in_this_method": true, "net_moment_μB_per_formula_unit": 0.0, "site_moments_μB": {"Sc": [0.25, -0.25], "Hf": [0.23, -0.23], "Fe": [2.14, -2.14]}, "with_spin_orbit": {"sizes_of_spin_moments_μB": {"Sc": 0.26, "Hf": 0.23, "Fe": 2.11}}, "without_it_on_the_same_k_points": {"sizes_of_spin_moments_μB": {"Sc": 0.26, "Hf": 0.23, "Fe": 2.11}}, "list_of_orders": [{"order": "the ground state's order (spins opposed in none of the Fe–Fe pairs at 3.21 Å, half at 6.37 Å and none at 6.42 Å)", "energy_meV_per_magnetic_atom": -6.3}, {"order": "spins opposed in none of the Fe–Fe pairs at 3.21 Å, all at 6.37 Å and none at 6.42 Å", "energy_meV_per_magnetic_atom": -3.6}, {"order": "parallel spins", "energy_meV_per_magnetic_atom": 0}, {"order": "spins opposed in 1/4 of the Fe–Fe pairs at 3.21 Å, all at 6.37 Å and half at 6.42 Å", "energy_meV_per_magnetic_atom": 48}, {"order": "spins opposed in all of the Fe–Fe pairs at 3.21 Å, all at 6.37 Å and none at 6.42 Å (0.9 μB on Fe)", "energy_meV_per_magnetic_atom": 85}]}, "structure": {"cell": {"a": 3.21, "c": 6.379}, "sites": [["Sc", "1a", 0, 0, 0], ["Hf", "1a", 0, 0, 0.4999], ["Fe", "1b", 0.5, 0.5, 0.2575], ["Ru", "1b", 0.5, 0.5, 0.7436]], "relaxed_in": "r²SCAN", "starting_structure": "a calculated one from the Alexandria database"}, "ground_state": {"method": "r²SCAN", "program": "dft", "energy_above_hull_meV_per_atom": 132}, "notes_on_the_results": {"notes": ["By their coarse meshes of k-points, the list's energies can be several meV off.", "Spins are parallel out to 4.54 Å, and opposed in half of the Fe–Fe pairs at 6.38 Å and in none at 6.42 Å. The spins form (001) layers 6.4 Å apart, two up and two down.", "This is the lowest state found from 13 collinear starts. The list's distances and energies, per Fe, are from rougher runs with fewer k-points, on the structure relaxed from parallel spins. With the two compared states relaxed and with the full k-points, this state lies 6.9 meV per Fe below parallel spins. The list leaves out further states, from +52 up."]}}